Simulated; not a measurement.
{"formula": "RbBiMo2O8", "space_group": "P2_1/c", "property": "spin–orbit splittings at the band edges", "method": {"name": "r²SCAN with spin–orbit coupling", "program": "dft", "known_error": "In our tests on 11 semiconductors with no atom heavier than tellurium, r²SCAN's split-off energies were typically 5% under the measured ones (in Carrier and Wei, arXiv:cond-mat/0403409), while its gaps are usually too narrow, and its spin splittings have had only one test against measurement (Sakano et al., arXiv:1205.3005)."}, "notes": ["The bands, and so the gap, were made self-consistent with spin–orbit coupling, with no atom moved.", "The crystal has an inversion, which with time reversal keeps every level twofold, so no band's spins are split.", "Coordinates of k are in the reciprocal axes of the conventional cell.", "The remaining notes are on the crystal's structure and ground state.", "With spin–orbit coupling a gap in r²SCAN is usually too narrow, so it needn't be nearer the real one than the gap without."], "caution": "The crystal's structure or ground state is in some doubt; see the notes after the results.", "values": {"r²SCAN_gap_without_the_coupling_eV": 3.27, "r²SCAN_gap_with_the_coupling_eV": 3.01, "valence_top_at": "near k = (0, 0, 0.42)", "conduction_bottom_at": "near k = (0, 0, 0.42)", "valence_spin_splitting_meV": 0, "valence_spin_splitting_coefficient_α_eV_Å": 0, "conduction_spin_splitting_meV": 0, "conduction_spin_splitting_coefficient_α_eV_Å": 0}, "structure": {"cell": {"a": 11.7, "b": 12.078, "c": 5.275, "beta": 92.16}, "sites": [["Rb", "4e", 0.1194, 0.1256, 0.4837], ["Bi", "4e", 0.3796, 0.6225, 0.993], ["Mo", "4e", 0.1577, 0.6462, 0.499], ["Mo", "4e", 0.3852, 0.1135, 0.9784], ["O", "4e", 0.0626, 0.7256, 0.6716], ["O", "4e", 0.0806, 0.5526, 0.3182], ["O", "4e", 0.2323, 0.5631, 0.7392], ["O", "4e", 0.2767, 0.195, 0.0852], ["O", "4e", 0.2765, 0.7094, 0.317], ["O", "4e", 0.3223, 0.0261, 0.7386], ["O", "4e", 0.4497, 0.0387, 0.2453], ["O", "4e", 0.4944, 0.1974, 0.8474]], "relaxed_in": "r²SCAN", "starting_structure": "a calculated one from the Materials Project"}, "ground_state": {"method": "r²SCAN", "program": "dft", "energy_above_hull_meV_per_atom": 0, "magnetic_order": "none"}, "notes_on_the_results": {"notes": ["Without the coupling, neither edge is a threefold level that lies clear of the other bands, so no split-off energy is given.", "The remaining notes are on the crystal's structure and ground state.", "The ground state's band edges weren't searched for again with spin–orbit coupling, so its gap with that may be too wide.", "Without spin–orbit coupling, a wide gap in r²SCAN of an oxide of Bi is typically within about 10% of the measured edge of absorption."]}, "run_times": {"this_property": ["r²SCAN+SOC single point with band energies (48 atoms, 12 k-points, with a search for the band edges over many further k-points): 57 s on 16 vCPUs (AMD EPYC)."]}}